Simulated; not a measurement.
{"series": "Core levels after adsorption of AlEt3 on hydroxylated amorphous oxides", "what_changes": "the oxide", "about": "These values are gathered from the members' own records, and the series may have further members that aren't given here. A pair of members is compared in the methods that have both. The methods disagree on it if two put it in opposite orders, each by more than any stated margin, and it's otherwise too close to tell if one is within that margin. Signs are counted likewise. A percentage is null where the mean size is within the margin. Agreement between methods doesn't show that they're right.", "quantities": [{"quantity": "Al 2p3/2 binding energy from the clean face's vacuum level, in eV", "methods_and_checks": ["Plane-wave PAW DFT in VASP 6.6.1, as the difference of total energies with and without a core hole, corrected on a surface for the hole's periodic images. Each functional takes the same structure, which r²SCAN+rVV10 in our DFT code relaxed, mostly from a learned potential's proposal. Each element's binding energies are tied to one measured line, so the functionals' agreement on their size shows little, and it's their changes between members that test them. The runs have a frozen core, and on our test molecules r²SCAN's 2p shifts of Al, Si, P and S were on average 6 to 7% larger than all-electron PySCF's, by up to 0.6 eV, and some metals' were off by as large a share or more. A small shift whose initial- and final-state parts nearly cancel can be off by a larger one. A member with unlike atoms of an element gives the sort that its note names. Unless the quantity names an element, that atom can be of another element from one member to the next, as the one that binds comes first. Outside metals each face has its own zero, its vacuum level, so a change of binding energy between faces includes that of their potentials, and spectra wouldn't show it as it stands. Members can differ in their site and coverage, and their own records have the known errors."], "members": [{"member": "amorphous Al₂O₃ with 7.2 OH per nm²", "note": "2p3/2 of Al in AlEt3, bonded to 3 C, and to O of the surface; its sort is unchecked against measurements", "r²SCAN": 76.87, "HSE06": 76.8, "PBEsol": 76.77}, {"member": "amorphous SiO₂ with 4.1 OH per nm²", "note": "2p3/2 of Al in AlEt3, bonded to 3 C, and to O of the surface; its sort is unchecked against measurements", "r²SCAN": 77.69, "HSE06": 77.64, "PBEsol": 77.59}, {"member": "amorphous InGaZnO₄ with 6.9 OH per nm²", "note": "2p3/2 of Al in AlEt3, bonded to 3 C, and to O of the surface; its sort is unchecked against measurements", "r²SCAN": 76.76, "HSE06": 76.73, "PBEsol": 76.63}, {"member": "amorphous HfO₂ with 6.7 OH per nm²", "note": "2p3/2 of Al in AlEt3, bonded to 3 C, and to O of the surface; its sort is unchecked against measurements", "r²SCAN": 76.24, "HSE06": 76.18, "PBEsol": 76.16}], "agreement": {"margin": 0.1, "all methods": {"on_each_member's_sign": {"agree": 4, "disagree": 0}, "on_each_pair's_order": {"agree": 5, "disagree": 0, "too_close_to_tell": 1}}, "HSE06 against r²SCAN": {"on_each_member's_sign": {"agree": 4, "disagree": 0}, "on_each_pair's_order": {"agree": 5, "disagree": 0, "too_close_to_tell": 1}, "mean_difference": -0.0525, "mean_absolute_difference_as_percent_of_the_mean_size": 0.1, "mean_absolute_difference_in_changes_between_members_as_percent_of_their_mean_size": 2.9}, "PBEsol against r²SCAN": {"on_each_member's_sign": {"agree": 4, "disagree": 0}, "on_each_pair's_order": {"agree": 6, "disagree": 0}, "mean_difference": -0.103, "mean_absolute_difference_as_percent_of_the_mean_size": 0.1, "mean_absolute_difference_in_changes_between_members_as_percent_of_their_mean_size": 3.4}}}, {"quantity": "shift from free AlEt3's Al bonded to 3 C, in eV", "methods_and_checks": ["Plane-wave PAW DFT in VASP 6.6.1, as the difference of total energies with and without a core hole, corrected on a surface for the hole's periodic images. Each functional takes the same structure, which r²SCAN+rVV10 in our DFT code relaxed, mostly from a learned potential's proposal. Each element's binding energies are tied to one measured line, so the functionals' agreement on their size shows little, and it's their changes between members that test them. The runs have a frozen core, and on our test molecules r²SCAN's 2p shifts of Al, Si, P and S were on average 6 to 7% larger than all-electron PySCF's, by up to 0.6 eV, and some metals' were off by as large a share or more. A small shift whose initial- and final-state parts nearly cancel can be off by a larger one. A member with unlike atoms of an element gives the sort that its note names. Unless the quantity names an element, that atom can be of another element from one member to the next, as the one that binds comes first. Outside metals each face has its own zero, its vacuum level, so a change of binding energy between faces includes that of their potentials, and spectra wouldn't show it as it stands. Members can differ in their site and coverage, and their own records have the known errors."], "members": [{"member": "amorphous Al₂O₃ with 7.2 OH per nm²", "note": "2p3/2 of Al in AlEt3, bonded to 3 C, and to O of the surface; counted from free AlEt3's Al bonded to 3 C; its sort is unchecked against measurements", "r²SCAN": -2.03, "HSE06": -2.07, "PBEsol": -2.11}, {"member": "amorphous SiO₂ with 4.1 OH per nm²", "note": "2p3/2 of Al in AlEt3, bonded to 3 C, and to O of the surface; counted from free AlEt3's Al bonded to 3 C; its sort is unchecked against measurements", "r²SCAN": -1.21, "HSE06": -1.24, "PBEsol": -1.28}, {"member": "amorphous InGaZnO₄ with 6.9 OH per nm²", "note": "2p3/2 of Al in AlEt3, bonded to 3 C, and to O of the surface; counted from free AlEt3's Al bonded to 3 C; its sort is unchecked against measurements", "r²SCAN": -2.15, "HSE06": -2.15, "PBEsol": -2.25}, {"member": "amorphous HfO₂ with 6.7 OH per nm²", "note": "2p3/2 of Al in AlEt3, bonded to 3 C, and to O of the surface; counted from free AlEt3's Al bonded to 3 C; its sort is unchecked against measurements", "r²SCAN": -2.67, "HSE06": -2.7, "PBEsol": -2.72}], "agreement": {"margin": 0.1, "all methods": {"on_each_member's_sign": {"agree": 4, "disagree": 0}, "on_each_pair's_order": {"agree": 5, "disagree": 0, "too_close_to_tell": 1}}, "HSE06 against r²SCAN": {"on_each_member's_sign": {"agree": 4, "disagree": 0}, "on_each_pair's_order": {"agree": 5, "disagree": 0, "too_close_to_tell": 1}, "mean_difference": -0.025, "mean_absolute_difference_as_percent_of_the_mean_size": 1.2, "mean_absolute_difference_in_changes_between_members_as_percent_of_their_mean_size": 2.7}, "PBEsol against r²SCAN": {"on_each_member's_sign": {"agree": 4, "disagree": 0}, "on_each_pair's_order": {"agree": 6, "disagree": 0}, "mean_difference": -0.075, "mean_absolute_difference_as_percent_of_the_mean_size": 3.7, "mean_absolute_difference_in_changes_between_members_as_percent_of_their_mean_size": 3.6}}}, {"quantity": "C 1s binding energy from the clean face's vacuum level, in eV", "methods_and_checks": ["Plane-wave PAW DFT in VASP 6.6.1, as the difference of total energies with and without a core hole, corrected on a surface for the hole's periodic images. Each functional takes the same structure, which r²SCAN+rVV10 in our DFT code relaxed, mostly from a learned potential's proposal. Each element's binding energies are tied to one measured line, so the functionals' agreement on their size shows little, and it's their changes between members that test them. The runs have a frozen core, and on our test molecules r²SCAN's 2p shifts of Al, Si, P and S were on average 6 to 7% larger than all-electron PySCF's, by up to 0.6 eV, and some metals' were off by as large a share or more. A small shift whose initial- and final-state parts nearly cancel can be off by a larger one. A member with unlike atoms of an element gives the sort that its note names. Unless the quantity names an element, that atom can be of another element from one member to the next, as the one that binds comes first. Outside metals each face has its own zero, its vacuum level, so a change of binding energy between faces includes that of their potentials, and spectra wouldn't show it as it stands. Members can differ in their site and coverage, and their own records have the known errors."], "members": [{"member": "amorphous Al₂O₃ with 7.2 OH per nm²", "note": "1s of C in AlEt3, bonded to 2 H, C and Al; the mean of 2 at 287.84 and 1 at 288.11 in r²SCAN; its sort is unchecked against measurements", "r²SCAN": 287.93, "HSE06": 287.97, "PBEsol": 288.03}, {"member": "amorphous SiO₂ with 4.1 OH per nm²", "note": "1s of C in AlEt3, bonded to 2 H, C and Al; its sort is unchecked against measurements", "r²SCAN": 288.39, "HSE06": 288.43, "PBEsol": 288.47}, {"member": "amorphous InGaZnO₄ with 6.9 OH per nm²", "note": "1s of C in AlEt3, bonded to 2 H, C and Al; its sort is unchecked against measurements", "r²SCAN": 287.84, "HSE06": 287.91, "PBEsol": 287.89}, {"member": "amorphous HfO₂ with 6.7 OH per nm²", "note": "1s of C in AlEt3, bonded to 2 H, C and Al; its sort is unchecked against measurements", "r²SCAN": 287.45, "HSE06": 287.49, "PBEsol": 287.56}], "agreement": {"margin": 0.1, "all methods": {"on_each_member's_sign": {"agree": 4, "disagree": 0}, "on_each_pair's_order": {"agree": 5, "disagree": 0, "too_close_to_tell": 1}}, "HSE06 against r²SCAN": {"on_each_member's_sign": {"agree": 4, "disagree": 0}, "on_each_pair's_order": {"agree": 5, "disagree": 0, "too_close_to_tell": 1}, "mean_difference": 0.0475, "mean_absolute_difference_as_percent_of_the_mean_size": 0.0, "mean_absolute_difference_in_changes_between_members_as_percent_of_their_mean_size": 3.1}, "PBEsol against r²SCAN": {"on_each_member's_sign": {"agree": 4, "disagree": 0}, "on_each_pair's_order": {"agree": 5, "disagree": 0, "too_close_to_tell": 1}, "mean_difference": 0.085, "mean_absolute_difference_as_percent_of_the_mean_size": 0.0, "mean_absolute_difference_in_changes_between_members_as_percent_of_their_mean_size": 6.9}}}, {"quantity": "shift from free AlEt3's C bonded to 2 H, C and Al, in eV", "methods_and_checks": ["Plane-wave PAW DFT in VASP 6.6.1, as the difference of total energies with and without a core hole, corrected on a surface for the hole's periodic images. Each functional takes the same structure, which r²SCAN+rVV10 in our DFT code relaxed, mostly from a learned potential's proposal. Each element's binding energies are tied to one measured line, so the functionals' agreement on their size shows little, and it's their changes between members that test them. The runs have a frozen core, and on our test molecules r²SCAN's 2p shifts of Al, Si, P and S were on average 6 to 7% larger than all-electron PySCF's, by up to 0.6 eV, and some metals' were off by as large a share or more. A small shift whose initial- and final-state parts nearly cancel can be off by a larger one. A member with unlike atoms of an element gives the sort that its note names. Unless the quantity names an element, that atom can be of another element from one member to the next, as the one that binds comes first. Outside metals each face has its own zero, its vacuum level, so a change of binding energy between faces includes that of their potentials, and spectra wouldn't show it as it stands. Members can differ in their site and coverage, and their own records have the known errors."], "members": [{"member": "amorphous Al₂O₃ with 7.2 OH per nm²", "note": "1s of C in AlEt3, bonded to 2 H, C and Al; the mean of 2 at -1.52 and 1 at -1.25 in r²SCAN; counted from free AlEt3's C bonded to 2 H, C and Al; its sort is unchecked against measurements", "r²SCAN": -1.43, "HSE06": -1.43, "PBEsol": -1.45}, {"member": "amorphous SiO₂ with 4.1 OH per nm²", "note": "1s of C in AlEt3, bonded to 2 H, C and Al; counted from free AlEt3's C bonded to 2 H, C and Al; its sort is unchecked against measurements", "r²SCAN": -0.97, "HSE06": -0.97, "PBEsol": -1.01}, {"member": "amorphous InGaZnO₄ with 6.9 OH per nm²", "note": "1s of C in AlEt3, bonded to 2 H, C and Al; counted from free AlEt3's C bonded to 2 H, C and Al; its sort is unchecked against measurements", "r²SCAN": -1.52, "HSE06": -1.48, "PBEsol": -1.58}, {"member": "amorphous HfO₂ with 6.7 OH per nm²", "note": "1s of C in AlEt3, bonded to 2 H, C and Al; counted from free AlEt3's C bonded to 2 H, C and Al; its sort is unchecked against measurements", "r²SCAN": -1.91, "HSE06": -1.91, "PBEsol": -1.92}], "agreement": {"margin": 0.1, "all methods": {"on_each_member's_sign": {"agree": 4, "disagree": 0}, "on_each_pair's_order": {"agree": 5, "disagree": 0, "too_close_to_tell": 1}}, "HSE06 against r²SCAN": {"on_each_member's_sign": {"agree": 4, "disagree": 0}, "on_each_pair's_order": {"agree": 5, "disagree": 0, "too_close_to_tell": 1}, "mean_difference": 0.01, "mean_absolute_difference_as_percent_of_the_mean_size": 0.7, "mean_absolute_difference_in_changes_between_members_as_percent_of_their_mean_size": 4.1}, "PBEsol against r²SCAN": {"on_each_member's_sign": {"agree": 4, "disagree": 0}, "on_each_pair's_order": {"agree": 5, "disagree": 0, "too_close_to_tell": 1}, "mean_difference": -0.0325, "mean_absolute_difference_as_percent_of_the_mean_size": 2.2, "mean_absolute_difference_in_changes_between_members_as_percent_of_their_mean_size": 5.8}}}, {"quantity": "shift from free AlEt3's C bonded to 3 H and C, in eV", "methods_and_checks": ["Plane-wave PAW DFT in VASP 6.6.1, as the difference of total energies with and without a core hole, corrected on a surface for the hole's periodic images. Each functional takes the same structure, which r²SCAN+rVV10 in our DFT code relaxed, mostly from a learned potential's proposal. Each element's binding energies are tied to one measured line, so the functionals' agreement on their size shows little, and it's their changes between members that test them. The runs have a frozen core, and on our test molecules r²SCAN's 2p shifts of Al, Si, P and S were on average 6 to 7% larger than all-electron PySCF's, by up to 0.6 eV, and some metals' were off by as large a share or more. A small shift whose initial- and final-state parts nearly cancel can be off by a larger one. A member with unlike atoms of an element gives the sort that its note names. Unless the quantity names an element, that atom can be of another element from one member to the next, as the one that binds comes first. Outside metals each face has its own zero, its vacuum level, so a change of binding energy between faces includes that of their potentials, and spectra wouldn't show it as it stands. Members can differ in their site and coverage, and their own records have the known errors."], "members": [{"member": "amorphous Al₂O₃ with 7.2 OH per nm²", "note": "1s of C in AlEt3, bonded to 3 H and C; counted from free AlEt3's C bonded to 3 H and C; its sort is unchecked against measurements", "r²SCAN": -1.34, "HSE06": -1.34, "PBEsol": -1.4}, {"member": "amorphous SiO₂ with 4.1 OH per nm²", "note": "1s of C in AlEt3, bonded to 3 H and C; counted from free AlEt3's C bonded to 3 H and C; its sort is unchecked against measurements", "r²SCAN": -0.73, "HSE06": -0.72, "PBEsol": -0.76}, {"member": "amorphous InGaZnO₄ with 6.9 OH per nm²", "note": "1s of C in AlEt3, bonded to 3 H and C; counted from free AlEt3's C bonded to 3 H and C; its sort is unchecked against measurements", "r²SCAN": -1.28, "HSE06": -1.23, "PBEsol": -1.35}, {"member": "amorphous HfO₂ with 6.7 OH per nm²", "note": "1s of C in AlEt3, bonded to 3 H and C; counted from free AlEt3's C bonded to 3 H and C; its sort is unchecked against measurements", "r²SCAN": -1.63, "HSE06": -1.62, "PBEsol": -1.65}], "agreement": {"margin": 0.1, "all methods": {"on_each_member's_sign": {"agree": 4, "disagree": 0}, "on_each_pair's_order": {"agree": 5, "disagree": 0, "too_close_to_tell": 1}}, "HSE06 against r²SCAN": {"on_each_member's_sign": {"agree": 4, "disagree": 0}, "on_each_pair's_order": {"agree": 5, "disagree": 0, "too_close_to_tell": 1}, "mean_difference": 0.0175, "mean_absolute_difference_as_percent_of_the_mean_size": 1.4, "mean_absolute_difference_in_changes_between_members_as_percent_of_their_mean_size": 5.4}, "PBEsol against r²SCAN": {"on_each_member's_sign": {"agree": 4, "disagree": 0}, "on_each_pair's_order": {"agree": 5, "disagree": 0, "too_close_to_tell": 1}, "mean_difference": -0.045, "mean_absolute_difference_as_percent_of_the_mean_size": 3.6, "mean_absolute_difference_in_changes_between_members_as_percent_of_their_mean_size": 6.5}}}, {"quantity": "shift from the substrate's own line, of a surface atom that the species has changed, in eV", "methods_and_checks": ["Plane-wave PAW DFT in VASP 6.6.1, as the difference of total energies with and without a core hole, corrected on a surface for the hole's periodic images. Each functional takes the same structure, which r²SCAN+rVV10 in our DFT code relaxed, mostly from a learned potential's proposal. Each element's binding energies are tied to one measured line, so the functionals' agreement on their size shows little, and it's their changes between members that test them. The runs have a frozen core, and on our test molecules r²SCAN's 2p shifts of Al, Si, P and S were on average 6 to 7% larger than all-electron PySCF's, by up to 0.6 eV, and some metals' were off by as large a share or more. A small shift whose initial- and final-state parts nearly cancel can be off by a larger one. A member with unlike atoms of an element gives the sort that its note names. Unless the quantity names an element, that atom can be of another element from one member to the next, as the one that binds comes first. Outside metals each face has its own zero, its vacuum level, so a change of binding energy between faces includes that of their potentials, and spectra wouldn't show it as it stands. Members can differ in their site and coverage, and their own records have the known errors."], "members": [{"member": "amorphous Al₂O₃ with 7.2 OH per nm²", "note": "1s of surface O bonded to H and Al, and to Al of the species; its sort is unchecked against measurements", "r²SCAN": 1.34, "HSE06": 1.32, "PBEsol": 1.26}, {"member": "amorphous SiO₂ with 4.1 OH per nm²", "note": "1s of surface O bonded to H and Si, and to Al of the species; its sort is unchecked against measurements", "r²SCAN": 1.16, "HSE06": 1.17, "PBEsol": 1.05}, {"member": "amorphous InGaZnO₄ with 6.9 OH per nm²", "note": "1s of surface O bonded to H and Ga, and to Al of the species; its sort is unchecked against measurements", "r²SCAN": 2.49, "HSE06": 2.52, "PBEsol": 2.31}, {"member": "amorphous HfO₂ with 6.7 OH per nm²", "note": "1s of surface O bonded to H and Hf, and to Al of the species; its sort is unchecked against measurements", "r²SCAN": 1.65, "HSE06": 1.61, "PBEsol": 1.45}], "agreement": {"margin": 0.1, "all methods": {"on_each_member's_sign": {"agree": 4, "disagree": 0}, "on_each_pair's_order": {"agree": 6, "disagree": 0}}, "HSE06 against r²SCAN": {"on_each_member's_sign": {"agree": 4, "disagree": 0}, "on_each_pair's_order": {"agree": 6, "disagree": 0}, "mean_difference": -0.005, "mean_absolute_difference_as_percent_of_the_mean_size": 1.5, "mean_absolute_difference_in_changes_between_members_as_percent_of_their_mean_size": 5.6}, "PBEsol against r²SCAN": {"on_each_member's_sign": {"agree": 4, "disagree": 0}, "on_each_pair's_order": {"agree": 6, "disagree": 0}, "mean_difference": -0.143, "mean_absolute_difference_as_percent_of_the_mean_size": 8.6, "mean_absolute_difference_in_changes_between_members_as_percent_of_their_mean_size": 10.0}}}]}